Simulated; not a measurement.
{"formula": "Ag2HgGeTe3S", "space_group": "Cm", "property": "Seebeck coefficient against doping and temperature", "of": {"carriers": "holes"}, "method": {"name": "Boltzmann equation at a constant relaxation time, on r²SCAN's bands with spin–orbit coupling and without rVV10", "program": "The DFT code and BoltzTraP2 26.3.1", "known_error": "In our tests on 18 doped crystals with gaps under 1 eV in r²SCAN, it missed 76 measured coefficients by 24 μV/K in the median, and nine in ten by under 100."}, "notes": ["BoltzTraP2 interpolated the bands from 443 k-points that symmetry leaves distinct, and misses further points near the edges by about 2 meV.", "The undoped values hang on the gap, and the coefficient above all on the assumption that electrons and holes have the same relaxation time. At 300 K they hold only for a perfect crystal, since a real one's defects can outnumber so few carriers.", "Each mass is that of one parabolic band with as many holes and the same conductivity or Seebeck coefficient. Those are of the holes alone, and count the undoped crystal's own among them.", "The values without an axis are for grains of all orientations side by side. In so low a symmetry the axes are the conductivity's principal ones, which are found anew at each doping and temperature.", "While one sign of carrier conducts, the coefficient depends on how the relaxation time changes with energy, and not on its length. The second set of values has scattering in proportion to the density of states, which in doped crystals missed measurements by more, nearly always falling short, and sometimes had the wrong sign.", "Doping only moves the Fermi level in the static crystal's bands, which is crude at 10²¹ per cm³. Phonon drag and polarons are left out, and whether the crystal can be so doped or so heated isn't calculated.", "The remaining notes are on the crystal's structure and ground state.", "r²SCAN+rVV10 puts Cu's and Ag's filled d levels too high, so such a compound's gap is typically 0.6 to 1.1 eV too narrow, and can close."], "caution": "Some of these results are doubtful; see the notes after them.", "values": {"net_doping_per_cm3": [1e+18, 1e+19, 1e+20, 1e+21], "seebeck_coefficient_microvolt_per_K": {"300 K": [362, 192, 107, 49], "600 K": [-15, 316, 201, 92], "900 K": [-123, 36, 255, 124]}, "seebeck_coefficient_with_scattering_by_density_of_states_microvolt_per_K": {"300 K": [266, 93, 7, 15], "600 K": [-148, 143, 58, 27], "900 K": [-159, -112, 83, 40]}, "seebeck_coefficient_by_axis_microvolt_per_K": {"best conducting": {"300 K": [361, 189, 101, 44], "600 K": [6, 310, 191, 79], "900 K": [-127, 30, 240, 109]}, "second": {"300 K": [351, 183, 103, 53], "600 K": [34, 316, 197, 100], "900 K": [-173, 75, 259, 135]}, "third": {"300 K": [406, 236, 130, 56], "600 K": [-126, 336, 233, 104], "900 K": [-54, 1, 280, 137]}}, "conductivity_over_relaxation_time_1e18_per_ohm_m_s": {"300 K": [0.083, 0.72, 4.8, 33], "600 K": [0.2, 0.53, 4.3, 31], "900 K": [1.2, 1.1, 3.8, 29]}, "conductivity_over_relaxation_time_by_axis_1e18_per_ohm_m_s": {"best conducting": {"300 K": [0.13, 1.2, 7.3, 46], "600 K": [0.29, 0.81, 6.4, 42], "900 K": [1.6, 1.5, 5.4, 37]}, "second": {"300 K": [0.089, 0.75, 4.5, 31], "600 K": [0.18, 0.52, 4.1, 30], "900 K": [0.99, 0.9, 3.6, 28]}, "third": {"300 K": [0.026, 0.26, 2.5, 22], "600 K": [0.13, 0.27, 2.4, 22], "900 K": [0.83, 0.78, 2.4, 21]}}, "undoped_seebeck_coefficient_microvolt_per_K": {"300 K": -172, "600 K": -157, "900 K": -138}, "undoped_seebeck_coefficient_with_scattering_by_density_of_states_microvolt_per_K": {"300 K": -313, "600 K": -203, "900 K": -162}, "undoped_seebeck_coefficient_by_axis_microvolt_per_K": {"best conducting": {"300 K": -121, "600 K": -139, "900 K": -143}, "second": {"300 K": -124, "600 K": -138, "900 K": -190}, "third": {"300 K": -374, "600 K": -215, "900 K": -67}}, "undoped_conductivity_over_relaxation_time_1e18_per_ohm_m_s": {"300 K": 0.0048, "600 K": 0.22, "900 K": 1.2}, "undoped_conductivity_over_relaxation_time_by_axis_1e18_per_ohm_m_s": {"best conducting": {"300 K": 0.0069, "600 K": 0.31, "900 K": 1.7}, "second": {"300 K": 0.0046, "600 K": 0.19, "900 K": 1.0}, "third": {"300 K": 0.0028, "600 K": 0.16, "900 K": 0.85}}, "undoped_carriers_of_each_sign_per_cm3": {"300 K": 1.9e+16, "600 K": 1.2e+18, "900 K": 8.2e+18}, "fermi_level_below_the_valence_band_top_eV": {"300 K": [-0.04, 0.03, 0.13, 0.32], "600 K": [-0.14, -0.05, 0.09, 0.3], "900 K": [-0.17, -0.13, 0.03, 0.28]}, "conductivity_mass_in_electron_masses": {"300 K": [0.34, 0.39, 0.59, 0.85], "600 K": [0.54, 0.56, 0.66, 0.9], "900 K": [0.71, 0.71, 0.76, 0.98]}, "seebeck_mass_in_electron_masses": {"300 K": [0.36, 0.42, 0.84, 1.7], "600 K": [0.73, 0.77, 1.0, 1.6], "900 K": [1.1, 1.1, 1.2, 1.6]}, "highest_power_factor_over_relaxation_time_1e10_W_per_m_K2_s": {"300 K": 8.9, "600 K": 27, "900 K": 45}, "doping_at_that_power_factor_per_cm3": {"300 K": 5e+20, "600 K": 7e+20, "900 K": 8e+20}, "seebeck_coefficient_at_that_power_factor_microvolt_per_K": {"300 K": 67, "600 K": 110, "900 K": 138}, "with_a_coefficient_of_at_least_100_microvolt_per_K": {"highest_power_factor_over_relaxation_time_1e10_W_per_m_K2_s": {"300 K": 6.2}, "doping_at_that_power_factor_per_cm3": {"300 K": 1e+20}, "seebeck_coefficient_at_that_power_factor_microvolt_per_K": {"300 K": 100}}, "gap_of_these_bands_eV": 0.27}, "structure": {"cell": {"a": 8.753, "b": 8.765, "c": 7.413, "beta": 125.43}, "sites": [["Ag", "4b", 0, 0.217, 0], ["Hg", "2a", 0.4256, 0, 0.5103], ["Ge", "2a", 0.9636, 0, 0.5453], ["Te", "2a", 0.3332, 0, 0.8138], ["Te", "4b", 0.3771, 0.2689, 0.2792], ["S", "2a", 0.8436, 0, 0.7389]], "relaxed_in": "r²SCAN+rVV10", "starting_structure": "a calculated one from the Open Quantum Materials Database"}, "ground_state": {"method": "r²SCAN+rVV10", "program": "dft", "energy_above_hull_meV_per_atom": 37, "magnetic_order": "none"}, "notes_on_the_results": {"notes": ["The undoped crystal's own electrons and holes change the coefficient by 10 μV/K or more up to 10¹⁹ per cm³ at 600 K and up to 10²⁰ at 900 K, and the second set's often at heavier doping and lower temperature too. Those values, of which some even have their sign reversed, hang on the gap, and on giving electrons and holes the same relaxation time. r²SCAN usually makes a gap too narrow. HSE06 gives these bands a gap of 0.62 eV.", "The bands have a gap of 0.27 eV, against a gap of 0.36 eV without spin–orbit coupling.", "Within 0.3 eV of their top, the valence bands have maxima at Γ (one valley), at a point near k = (0.97, 0, −0.43) (2 valleys, with one spin, 0.12 eV lower) and at a point near k = (0.01, 0.07, 0.02) (one valley, with one spin, 0.23 eV lower). Here k is in the reciprocal axes of the conventional cell. Valleys with a barrier of under 15 meV between them count as one. Where the coupling parts the spins, a valley that is named for a point may lie beside it.", "The highest power factor is sought among the dopings of 10¹⁷ to 10²¹ per cm³ that give the coefficient the carriers' own sign, and leave the Fermi level within 0.5 eV of the gap. At 300 K its coefficient is under 100 μV/K in size, so the carriers' own conduction of heat would leave a poor thermoelectric."]}, "run_times": {"this_property": ["r²SCAN single point, 2 runs (8 atoms): 8 s (36 k-points) and 23 s (180 k-points) on 4 vCPUs (AMD EPYC).", "r²SCAN single point with band energies (8 atoms, 100 k-points, bands at 171 k-points): 14 s on 16 vCPUs (AMD EPYC).", "r²SCAN single point with band energies (8 atoms, 100 k-points, bands at 23 k-points): 23 s on 4 vCPUs (AMD EPYC).", "r²SCAN+SOC single point with band energies, 4 runs (8 atoms, 75 k-points): from 33 s (bands at 55 k-points) to 1.8 min (bands at 185 k-points) on 16 vCPUs (AMD EPYC), summing to 4.5 min.", "BoltzTraP2, band interpolation and Boltzmann transport (8 atoms, 10 bands, 443 irreducible k-points): 22 s on 4 vCPUs (Intel Xeon).", "BoltzTraP2, band interpolation and search for valleys (8 atoms, 10 bands, 443 irreducible k-points): 18 s on 4 vCPUs (Intel Xeon).", "Together these used 82 vCPU-minutes."]}}